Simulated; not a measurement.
{"formula": "C10H8BrN3O2", "space_group": "P-1", "property": "refractive index and optical absorption", "method": {"name": "r²SCAN+rVV10 by independent particles, moved to HSE06's gap, without excitons, local fields, phonons or spin–orbit coupling", "program": "dft", "known_error": "In our tests on three crystals of molecules or rare-gas atoms the refractive index was 6 to 9% too high, partly because their relaxed cells are denser than the measured ones."}, "notes": ["Local fields, which are strong in a molecule or a molecular ion, would lower the index most along its bonds, and can halve the birefringence, though they hardly changed a carbonate's.", "The onsets rest on HSE06's gap, which is too narrow in such crystals, and leave out excitons, which lower a real edge and so take back much of that error, or reverse it. In our two tests, that gap lay 0.3 and 0.4 eV above the measured edge of absorption.", "Coordinates of k are in the reciprocal axes of the conventional cell.", "The remaining notes are on the crystal's structure and ground state.", "In a crystal of molecules, the gap in r²SCAN+rVV10 was typically 35 to 45% narrower than by G₀W₀ in our tests."], "values": {"refractive_index_at_long_wavelengths": 1.85, "electronic_permittivity": 3.43, "refractive_index_at_589_nm": 1.92, "refractive_index_at_589_nm_by_polarisation": {"at 17° from a": 1.73, "at 36° from c": 1.88, "at 51° from b": 2.14}, "birefringence_at_long_wavelengths": 0.328, "birefringence_at_589_nm": 0.415, "abbe_number": 14, "onset_of_direct_absorption_at_1_per_μm_eV": 3.4, "onset_above_band_gap_eV": 0.04, "onset_of_direct_absorption_at_10_per_μm_eV": 3.4, "direct_absorption_at_589_nm_per_μm": 0, "efficiency_of_an_ideal_solar_cell_0.5_μm_thick_by_direct_absorption_percent": 1.7}, "structure": {"cell": {"a": 6.737, "b": 6.89, "c": 11.146, "alpha": 107.37, "beta": 94.34, "gamma": 91.09}, "sites": [["C", "2i", 0.0038, 0.1865, 0.417], ["C", "2i", 0.0159, 0.0287, 0.3063], ["C", "2i", 0.1762, 0.2785, 0.49], ["C", "2i", 0.1902, 0.5233, 0.2566], ["C", "2i", 0.2027, 0.9665, 0.2697], ["C", "2i", 0.2157, 0.5982, 0.1472], ["C", "2i", 0.2499, 0.8199, 0.0401], ["C", "2i", 0.2673, 0.6211, 0.9656], ["C", "2i", 0.3621, 0.2125, 0.4526], ["C", "2i", 0.3768, 0.056, 0.3416], ["H", "2i", 0.1164, 0.0457, 0.7516], ["H", "2i", 0.1416, 0.7626, 0.5546], ["H", "2i", 0.123, 0.6373, 0.3305], ["H", "2i", 0.0971, 0.3835, 0.2281], ["H", "2i", 0.1682, 0.401, 0.5768], ["H", "2i", 0.3346, 0.4876, 0.2947], ["H", "2i", 0.4802, 0.9975, 0.6899], ["H", "2i", 0.5042, 0.7164, 0.4894], ["O", "2i", 0.3207, 0.6779, 0.7793], ["O", "2i", 0.329, 0.3677, 0.7902], ["N", "2i", 0.2176, 0.8025, 0.1563], ["N", "2i", 0.2455, 0.4874, 0.0326], ["N", "2i", 0.3077, 0.5517, 0.8377], ["Br", "2i", 0.2564, 0.072, 0.0135]], "relaxed_in": "r²SCAN+rVV10", "starting_structure": "a measured one from the Crystallography Open Database"}, "ground_state": {"method": "r²SCAN+rVV10", "program": "dft", "energy_above_hull_meV_per_atom": 411, "magnetic_order": "none"}, "notes_on_the_results": {"notes": ["Every transition is moved up by 0.80 eV, which makes the least direct gap 3.40 eV, as in HSE06. The band gap in HSE06 is 3.35 eV, and without phonons nothing is absorbed between the two.", "The transition across r²SCAN+rVV10's least direct gap, at a point near k = (0.05, 0.27, −0.47), is weak: its Kane energy 2|p|²/m is 0.56 eV, as a mean over polarisations. The first transition at that point whose mean Kane energy is 1 eV or more lies 2.52 eV higher. But absorption is strong just above that gap, so the transition across the least direct gap doesn't describe the edge.", "Some polarisation reaches 1 per μm at 3.40 eV, and each has done so by 4.02 eV. But they don't all reach it at once until 4.17 eV.", "Up to 10 eV, the mean ε₂, smoothed by 0.1 eV, has peaks of 2.7 at 3.5 eV, 7.0 at 6.1 eV and 1.7 at 7.4 eV.", "The remaining notes are on the crystal's structure and ground state.", "Its volume ends 5% smaller than in the measured structure from which it began. The calculation leaves out thermal and zero-point expansion."]}, "run_times": {"this_property": ["HSE06 single point with band energies (48 atoms, 24 k-points, bands at 7 k-points): 22 s on 32 vCPUs (AMD EPYC).", "r²SCAN+rVV10 single point with independent-particle optics (48 atoms, 36 k-points, 200 bands, k·p interpolation between the k-points): 29 s on 16 vCPUs (Intel Xeon).", "r²SCAN+rVV10 single point with independent-particle optics (48 atoms, 36 k-points, 1 k-point for the optics, 68 empty bands): 22 s on 16 vCPUs (AMD EPYC).", "Together these used 25 vCPU-minutes."]}}